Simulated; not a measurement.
{"formula": "TlAlGeO4", "space_group": "P31c", "property": "electric field gradients and quadrupole couplings", "method": {"name": "r²SCAN", "program": "dft", "known_error": "In our tests on 74 crystals, 83 quadrupole couplings of various elements lay typically 10% from the measured ones, and within 25% four times in five, though small ones can be far off."}, "notes": ["The gradients are for atoms at rest. Vzz is the tensor's principal value of largest size. A coupling is the size of eQVzz/h, for the isotope's tabulated quadrupole moment Q (Stone, IAEA, INDC(NDS)-0833, 2021). A site's number counts its element's sites in the structure's order.", "Spin–orbit coupling is left out, which can move the gradients at and beside Tl. In our tests it moved some heavy elements' by next to nothing, and Bi's in Bi₂Se₃ by over half.", "We haven't compared a gradient at Tl with measurement, so the known error doesn't cover it.", "The remaining notes are on the crystal's structure and ground state.", "The gap in r²SCAN is typically 20 to 30% too narrow, by our tests.", "With spin–orbit coupling a gap in r²SCAN is usually too narrow, so it needn't be nearer the real one than the gap without."], "structure": {"cell": {"a": 5.313, "c": 9.093}, "sites": [["Tl", "2a", 0, 0, 0], ["Al", "2b", "1/3", "2/3", 0.1847], ["Ge", "2b", "1/3", "2/3", 0.8021], ["O", "2b", "1/3", "2/3", 0.9933], ["O", "6c", 0.001, 0.3798, 0.7436]], "relaxed_in": "r²SCAN", "starting_structure": "a calculated one, made by putting other elements into a structure from the Materials Project or the Crystallography Open Database and relaxing it with the learned potential PET-OMat"}, "values": {"sites": {"Tl": {"Vzz_1e21_V_per_m2": -3.53, "asymmetry": 0.0}, "Al": {"Vzz_1e21_V_per_m2": 0.43, "asymmetry": 0.0, "Vzz_axis": "along c (towards a neighbouring O)", "isotope": "27Al", "quadrupole_coupling_size_MHz": 1.51, "highest_NQR_line_MHz": 0.452}, "Ge": {"Vzz_1e21_V_per_m2": 1.38, "asymmetry": 0.0, "isotope": "73Ge", "quadrupole_coupling_size_MHz": 6.55, "highest_NQR_line_MHz": 1.09}, "O1": {"Vzz_1e21_V_per_m2": 9.39, "asymmetry": 0.0, "isotope": "17O", "quadrupole_coupling_size_MHz": 5.81, "highest_NQR_line_MHz": 1.74}, "O2": {"Vzz_1e21_V_per_m2": 9.27, "asymmetry": 0.21, "isotope": "17O", "quadrupole_coupling_size_MHz": 5.74, "highest_NQR_line_MHz": 1.71}}}, "ground_state": {"method": "r²SCAN", "program": "dft", "energy_above_hull_meV_per_atom": 5, "magnetic_order": "none"}, "notes_on_the_results": {"notes": ["By Löwdin's projections, Al's p orbital along the axis of Vzz holds 0.41 electrons, and the two across it 0.41 each on average. These counts move charge from anions to cations, so they compare only between sites with like neighbours, and to about 0.03 electron. In our tests an imbalance of under 0.2 electron followed the gradient poorly."]}, "run_times": {"this_property": ["r²SCAN single point with electric field gradients (14 atoms, 196 k-points): 30 s on 4 vCPUs (Intel Xeon).", "r²SCAN single point (14 atoms, 196 k-points): 37 s on 4 vCPUs (Intel Xeon).", "Together these used 4.5 vCPU-minutes."]}}